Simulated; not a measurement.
{"formula": "ScZr2Ru3", "space_group": "P-3m1", "property": "optical response and colour of a metal", "method": {"name": "r²SCAN", "program": "dft", "known_error": "In our tests on 21 metals, its reflectance near 633 nm missed the measured one by 4 percentage points in the median, but by 19 to 28 in copper, TiN and AuAl₂, and in an earlier test by 38 in VN."}, "notes": ["The spectrum is that of independent particles, without local fields or spin–orbit coupling. The free electrons' damping isn't calculated, but taken as 0.1 eV. The transitions between bands are smeared by 0.1 eV, and their lifetimes, which would smooth peaks and dips, are left out.", "A reflectance is a flat surface's at normal incidence, and the colour is that of its mirror reflection in daylight. They and ε are means over polarisations. The film is free-standing and has that mean ε, and the sunlight is AM1.5G. The sphere is far smaller than the wavelength, and a value for a range is a mean over photon energy. The dip is the lowest clear local minimum from 390 to 750 nm, and its place is only rough.", "The lowest plasmon is taken as the first energy at which ε₁ rises through zero with an ε₂ under 2, or under 5 if that zero is sharp. The strongest peak of energy loss can lie far higher. Over 8 eV ε₁ often grazes zero, so the plasmon can be many eV wide, and another zero could have counted. Its energy hasn't been tested against measurement."], "structure": {"cell": {"a": 4.58, "c": 11.212}, "sites": [["Sc", "2d", "1/3", "2/3", 0.1648], ["Zr", "1a", 0, 0, 0], ["Zr", "1b", 0, 0, 0.5], ["Zr", "2d", "1/3", "2/3", 0.6714], ["Ru", "2c", 0, 0, 0.2516], ["Ru", "2d", "1/3", "2/3", 0.4183], ["Ru", "2d", "1/3", "2/3", 0.9169]], "relaxed_in": "r²SCAN", "starting_structure": "a calculated one from the Alexandria database"}, "values": {"unscreened_plasma_energy_of_free_electrons_eV": 5.19, "least_unscreened_plasma_energy_over_polarisations_eV": 5.12, "polarisation_of_plasmon_and_onset": "none, as they are those of the mean ε", "lowest_plasmon_eV": 11.61, "interband_onset_eV": null, "reflectance_percent": {"450 nm": 47, "550 nm": 48, "633 nm": 53, "650 nm": 54}, "permittivity_at_633_nm": {"ε1": 2.4, "ε2": 21}, "dip_in_reflectance": {"wavelength_nm": 480, "reflectance_percent": 46}, "interband_ε2": {"0.5 eV": 17, "0.75 eV": 17, "1 eV": 9.4, "1.25 eV": 16, "1.5 eV": 30, "2 eV": 20, "3 eV": 19, "5 eV": 13}, "colour_CIELAB": {"L*": 75, "a*": 3, "b*": 2, "C*": 4}, "sunlight_absorbed_by_an_opaque_piece_percent": 46, "daylight_through_a_10_nm_film_percent": 24, "width_of_hyperbolic_range_eV": 0.0, "absorption_of_a_small_sphere_in_water_um2_per_um3": {"400 to 700 nm": 11, "700 to 1350 nm": 5.0}, "mean_interband_ε2_from_800_to_2500_nm": 17}, "ground_state": {"method": "r²SCAN", "program": "dft", "energy_above_hull_meV_per_atom": 0, "magnetic_order": "none"}, "notes_on_the_results": {"notes": ["The free electrons' plasma energy is 5.19 eV (5.2 across c and 5.1 along c). The mean ε₁ first rises through zero at 1.02 eV, but with an ε₂ of 12 that is too damped to count as a plasmon. The lowest zero that is sharp, or has little loss, is the plasmon at 11.61 eV.", "Up to 8 eV, the mean ε₂ of the transitions between bands has local peaks of 32 at 1.6 eV and 25 at 3.8 eV. It is already over 1 at 0.3 eV, the lowest energy that is looked at, so no onset is given. A clear window, in which it stays under 1 just above the plasmon, is looked for only where the plasmon lies under 5 eV.", "Between 0.5 and 5 eV, a small sphere of it in water absorbs with its most prominent peak at 1.00 eV, where its cross-section for each volume is 8.8 μm² per μm³ and ε is −2.0 + 12i. By 5 eV that cross-section has risen further, to 40. The sphere's plasmon needs ε₁ near −3.5 and a small ε₂."]}, "run_times": {"this_property": ["r²SCAN single point with independent-particle optics (12 atoms, 400 k-points, 205 bands, k·p interpolation between the k-points): 4.2 min on 4 vCPUs (AMD EPYC)."]}}